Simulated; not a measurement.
{"formula": "BaYCuS3", "space_group": "Cmcm", "property": "effective masses", "method": {"name": "r²SCAN without spin–orbit coupling or phonons, as the bare bands' conductivity masses, averaged over each edge's carriers at 300 K", "program": "The DFT code and BoltzTraP2 26.3.1", "known_error": "In our tests against HSE06 with spin–orbit coupling, r²SCAN's mean masses were 8% off for the electrons of 12 semiconductors and 13% off for the holes of nine, which were mostly too light."}, "notes": ["A carrier's mass is the harmonic mean over directions.", "The distance to the next band is the least at one k-point, among the states within 0.1 eV of the edge.", "Coordinates of k are in the reciprocal axes of the conventional cell.", "The remaining notes are on the crystal's structure and ground state.", "r²SCAN puts Cu's and Ag's filled d levels too high, so such a compound's gap is typically 0.6 to 1.1 eV too narrow, and can close."], "structure": {"cell": {"a": 4.012, "b": 13.524, "c": 10.242}, "sites": [["Ba", "4c", 0, 0.256, 0.25], ["Y", "4a", 0, 0, 0], ["Cu", "4c", 0, 0.5321, 0.25], ["S", "4c", 0, 0.9347, 0.25], ["S", "8f", 0, 0.3687, 0.5644]], "relaxed_in": "r²SCAN", "starting_structure": "a calculated one from the Materials Project"}, "values": {"electron_mass_mₑ": 0.61, "electron_masses_by_direction_mₑ": {"along a": 0.37, "along b": 0.84, "along c": 0.97}, "electron_density_of_states_mass_mₑ": 0.66, "effective_density_of_conduction_states_at_300_K_per_cm3": 1.4e+19, "conduction_bottom_at": "zone-boundary point k = (0, 1, 0)", "distance_to_the_next_conduction_band_eV": 0.51, "hole_mass_mₑ": 1.0, "hole_masses_by_direction_mₑ": {"along a": 0.56, "along c": 1.5, "along b": 2.3}, "hole_density_of_states_mass_mₑ": 1.1, "effective_density_of_valence_states_at_300_K_per_cm3": 3e+19, "valence_top_at": "Γ", "distance_to_the_next_valence_band_eV": 0.04}, "ground_state": {"method": "r²SCAN", "program": "dft", "energy_above_hull_meV_per_atom": 0, "magnetic_order": "none"}, "run_times": {"this_property": ["r²SCAN single point with band energies (12 atoms, 48 k-points, bands at 48 k-points): 27 s on 4 vCPUs (Intel Xeon).", "r²SCAN single point with band energies, 5 runs (12 atoms, 48 k-points): from 12 s (bands at 140 k-points) to 23 s (bands at 168 k-points) on 16 vCPUs, summing to 90 s.", "BoltzTraP2, band interpolation and Boltzmann transport (12 atoms, 6 bands, 567 irreducible k-points): 15 s on 4 vCPUs (Intel Xeon).", "Together these used 27 vCPU-minutes."]}}